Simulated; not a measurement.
{"formula": "Ga3AlN4", "space_group": "P-43m", "property": "point defect", "of": {"defect": "Si on Al's site"}, "method": {"name": "r²SCAN supercell at one k-point, searched from several starting structures in PBEsol, corrected for its size, and set against HSE06's band edges", "program": "VASP 6.6.1, with our DFT code for the band edges and the permittivity, and pydefect 0.10.1 for the correction", "known_error": "Twenty donors' levels were 0.15 eV from measured ones on average, but the seven deeper than 0.1 eV were 0.4 off and the worst 1.4; formation energies were 0.5 eV off for Schottky and Frenkel pairs, nearly all in halides, and a like calculation of neutral oxygen vacancies was 0.8 eV off."}, "notes": ["Charges from +1 to −1 were calculated, in a supercell of 72 atoms whose images lie 10.0 Å apart. There, at one mean-value k-point, away from Γ, VASP relaxed eight defect structures with PBEsol, and then, with r²SCAN, the best at each charge that the defect held. A relaxation stops, often at its first step in the second functional, once it is predicted to gain under 4 meV more in the first or 8 meV in the second, and that gain is counted. One that runs out of steps may have up to 50 meV left. The size correction (after Kumagai and Oba) uses a static permittivity of 9.4.", "The remaining notes are on the crystal's structure and ground state.", "The gap in r²SCAN is typically 20 to 30% too narrow, by our tests."], "caution": "Some of these results are doubtful; see the notes after them.", "values": {"host_band_gap_eV": 3.63, "stable_charges": [1, 0], "transition_levels": [{"charges": "+1/0", "above_valence_band_eV": 3.59, "below_conduction_band_eV": 0.04, "kind": "shallow donor"}], "formation_energy_with_fermi_level_at_valence_band_top_eV": {"+1": -2.39, "0": 1.2}, "formation_energy_with_fermi_level_in_mid_gap_eV": -0.58, "growth_for_these_energies": {"favours_the_defect": "most", "chemical_potentials_from_elements_at_0_K_eV": {"Si": -1.25, "Al": -1.96}, "in_equilibrium_with": ["the phases into which the crystal would decompose, in its place", "elemental Ga", "solid GaN from the Materials Project", "solid Si₃N₄ from the Materials Project"]}}, "structure": {"cell": {"a": 4.466}, "sites": [["Ga", "3c", 0, 0.5, 0.5], ["Al", "1a", 0, 0, 0], ["N", "4e", 0.2447, 0.2447, 0.2447]], "relaxed_in": "r²SCAN", "starting_structure": "a calculated one from the Open Quantum Materials Database"}, "ground_state": {"method": "r²SCAN", "program": "our DFT code", "energy_above_hull_meV_per_atom": 12, "magnetic_order": "none"}, "notes_on_the_results": {"notes": ["Aligned by the mean electrostatic potential, HSE06's valence-band top lies 0.59 eV below r²SCAN's, and its conduction-band bottom 0.24 eV above r²SCAN's, whose gap is 2.80 eV with the supercell's settings. Unless it is said below, a deep level stays put while those edges move, so its depth changes by that edge's shift.", "The level (+1/0) is shallow: no deeper state of its electron was found by a search that began in PBEsol, and a hydrogen-like model with a calculated band mass of 0.23 free-electron masses binds it by roughly 0.035 eV.", "At a charge of +1, it has 4 N at 1.78 Å, where Al had 4 N at 1.89 Å.", "These energies put the crystal 12 meV per atom above its competing phases of other formulas, which is within the functional's error, so it is taken as level with them, which narrows the chemical potentials' range or fixes them.", "At a charge of −1 the extra electrons spread widely from each of the search's usual starting structures that settled in PBEsol, whose conduction band lies too low. So three distorted starting structures were relaxed again at a k-point where that band lies 0.93 eV higher. The lowest structure that kept those electrons localised was relaxed in r²SCAN at the usual k-point, but gave no such state there. A DX centre isn't ruled out.", "N₂ is taken as no richer than at 1000 K and 1 bar, and all else is at 0 K. With the Fermi level less than 2.39 eV above the valence-band top its energy is below zero, so it would form until it had pushed the Fermi level back.", "Only the nearest neighbours are listed, so longer bonds may be left out. HSE06 often makes so wide a gap too narrow, by a few tenths of an eV or, in the widest, by over 2 eV, so levels may lie further from one edge or both than is given, and one just inside the true gap may be missed. The edges' error also passes into the formation energies of charged states, and of those with a shallow or localised carrier.", "The remaining notes are on the crystal's structure and ground state.", "Another structure of this formula, one from the Materials Project in space group Pm, lies 8 meV per atom below the crystal."]}, "run_times": {"this_property": ["Our DFT code, r²SCAN single point (8 atoms, 5×5×5 k-mesh): 5 s on 4 vCPUs (AMD EPYC).", "Our DFT code, HSE06 single point (8 atoms, 5×5×5 k-mesh): 6 s on 16 vCPUs (AMD EPYC).", "Our DFT code, r²SCAN single point with band energies (8 atoms, 256 k-points, bands at 4 k-points): 6 s on 4 vCPUs (AMD EPYC).", "Our DFT code, r²SCAN DFPT Γ-point phonons, permittivity and Born charges with their ground state (8 atoms, 256 k-points, further k-points of its own for the field's response): 11 s on 16 vCPUs (AMD EPYC).", "pydefect, finite-size charge corrections, 8 runs: 2 to 3 s each on 4 vCPUs (AMD EPYC), summing to 17 s.", "Its runs, timed or not, include those on the perfect crystal, and any on an element, but not those behind its hull of competing phases."]}}